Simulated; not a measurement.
{"formula": "Pt2NiGe", "space_group": "Fmmm", "property": "Seebeck coefficient against doping and temperature", "of": {"carriers": "holes"}, "method": {"name": "Boltzmann equation at a constant relaxation time, on r²SCAN's bands with spin–orbit coupling", "program": "The DFT code and BoltzTraP2 26.3.1", "known_error": "In our tests on six undoped semimetals at 300 K, it had the wrong sign in four, and missed the measured coefficients by 9 to 177 μV/K. In later tests with the DFT code on ScAs and WSi₂, whose bands overlap by over 1 eV, it had the right signs, and missed their small coefficients by up to 7 μV/K. Our only test on a doped crystal whose bands overlap by over 0.1 eV in r²SCAN was Cu₃SbSe₄, which is really a semiconductor, and there it missed measured coefficients by up to 340 μV/K."}, "notes": ["BoltzTraP2 interpolated the bands from 857 k-points that symmetry leaves distinct, and misses further points near the edges by about 2 meV.", "Each mass is that of one parabolic band with as many holes and the same conductivity or Seebeck coefficient. Those are of the holes alone, and count the undoped crystal's own among them.", "The values without an axis are for grains of all orientations side by side.", "While one sign of carrier conducts, the coefficient depends on how the relaxation time changes with energy, and not on its length. The second set of values has scattering in proportion to the density of states, which in doped crystals missed measurements by more, nearly always falling short, and sometimes had the wrong sign. Among undoped semimetals it had the measured sign in CoSi, NbP, NbAs, TaAs and ScAs, but on r²SCAN's bands not in Fe₂VAl.", "Doping only moves the Fermi level in the static crystal's bands, which is crude at 10²¹ per cm³. Phonon drag and polarons are left out, and whether the crystal can be so doped or so heated isn't calculated."], "caution": "Some of these results are doubtful; see the notes after them.", "values": {"net_doping_per_cm3": [1e+18, 1e+19, 1e+20, 1e+21], "seebeck_coefficient_microvolt_per_K": {"300 K": [24, 25, 29, 51], "600 K": [19, 20, 24, 50], "900 K": [-9, -9, -6, 20]}, "seebeck_coefficient_with_scattering_by_density_of_states_microvolt_per_K": {"300 K": [-13, -13, -13, -16], "600 K": [-38, -38, -38, -35], "900 K": [-52, -52, -52, -52]}, "seebeck_coefficient_by_axis_microvolt_per_K": {"a": {"300 K": [16, 17, 24, 59], "600 K": [3, 4, 9, 47], "900 K": [-28, -28, -25, 7]}, "b": {"300 K": [18, 18, 24, 50], "600 K": [11, 11, 15, 43], "900 K": [-15, -15, -12, 12]}, "c": {"300 K": [36, 36, 38, 47], "600 K": [44, 44, 47, 60], "900 K": [19, 19, 22, 40]}}, "conductivity_over_relaxation_time_1e18_per_ohm_m_s": {"300 K": [41, 41, 42, 56], "600 K": [51, 51, 52, 59], "900 K": [64, 64, 64, 66]}, "conductivity_over_relaxation_time_by_axis_1e18_per_ohm_m_s": {"a": {"300 K": [34, 34, 34, 47], "600 K": [47, 47, 47, 52], "900 K": [63, 63, 63, 63]}, "b": {"300 K": [44, 44, 45, 59], "600 K": [56, 56, 56, 62], "900 K": [70, 70, 70, 71]}, "c": {"300 K": [46, 46, 47, 63], "600 K": [51, 51, 52, 62], "900 K": [59, 59, 59, 64]}}, "undoped_seebeck_coefficient_microvolt_per_K": {"300 K": 24, "600 K": 19, "900 K": -9}, "undoped_seebeck_coefficient_with_scattering_by_density_of_states_microvolt_per_K": {"300 K": -13, "600 K": -38, "900 K": -52}, "undoped_seebeck_coefficient_by_axis_microvolt_per_K": {"a": {"300 K": 16, "600 K": 3, "900 K": -28}, "b": {"300 K": 18, "600 K": 11, "900 K": -15}, "c": {"300 K": 36, "600 K": 44, "900 K": 19}}, "undoped_conductivity_over_relaxation_time_1e18_per_ohm_m_s": {"300 K": 41, "600 K": 51, "900 K": 64}, "undoped_conductivity_over_relaxation_time_by_axis_1e18_per_ohm_m_s": {"a": {"300 K": 34, "600 K": 47, "900 K": 63}, "b": {"300 K": 44, "600 K": 56, "900 K": 70}, "c": {"300 K": 46, "600 K": 51, "900 K": 59}}, "undoped_carriers_of_each_sign_per_cm3": {"300 K": 5.3e+20, "600 K": 8.1e+20, "900 K": 1.2e+21}, "fermi_level_below_the_valence_band_top_eV": {"300 K": [0.19, 0.19, 0.19, 0.24], "600 K": [0.17, 0.17, 0.17, 0.22], "900 K": [0.14, 0.14, 0.15, 0.19]}, "conductivity_mass_in_electron_masses": {"300 K": [0.67, 0.68, 0.68, 0.77], "600 K": [0.91, 0.91, 0.92, 1.0], "900 K": [1.3, 1.3, 1.3, 1.4]}, "seebeck_mass_in_electron_masses": {"300 K": [2.6, 2.6, 2.7, 3.4], "600 K": [2.9, 2.9, 3.0, 3.2], "900 K": [3.0, 3.0, 3.0, 3.1]}, "highest_power_factor_over_relaxation_time_1e10_W_per_m_K2_s": {"300 K": 15, "600 K": 15, "900 K": 2.6}, "doping_at_that_power_factor_per_cm3": {"300 K": 1e+21, "600 K": 1e+21, "900 K": 1e+21}, "seebeck_coefficient_at_that_power_factor_microvolt_per_K": {"300 K": 51, "600 K": 50, "900 K": 20}, "overlap_of_these_bands_eV": 0.36}, "structure": {"cell": {"a": 7.366, "b": 7.679, "c": 7.848}, "sites": [["Pt", "8f", 0.25, 0.25, 0.25], ["Pt", "8g", 0.1964, 0, 0], ["Ni", "8h", 0, 0.3025, 0], ["Ge", "8i", 0, 0, 0.2661]], "relaxed_in": "r²SCAN", "starting_structure": "a calculated one from the Materials Project"}, "ground_state": {"method": "r²SCAN", "program": "dft", "energy_above_hull_meV_per_atom": 16, "magnetic_order": "none"}, "notes_on_the_results": {"notes": ["The undoped crystal's own electrons and holes change the coefficient by 10 μV/K or more up to 10²¹ per cm³ at 300 K, up to 10²¹ at 600 K and up to 10²¹ at 900 K, and the second set's often at heavier doping and lower temperature too. Those values, of which some even have their sign reversed, hang on the overlap, and on giving electrons and holes the same relaxation time. HSE06 gives these bands no gap.", "The bands have an overlap of 0.36 eV, against an overlap of 0.39 eV without spin–orbit coupling. A narrow gap or an overlap can change much with the method, and these results with it.", "Within 0.3 eV of their top, the valence bands have maxima at the zone-boundary point k = (1, 0, 0) (one valley), at a point near k = (0.25, 0, 0) (2 valleys, 0.14 eV lower), at a point near k = (0.26, 0.26, 0.34) (8 valleys, 0.17 eV lower), at a point near k = (0, 0, 0.58) (2 valleys, 0.17 eV lower) and further off at other points. Here k is in the reciprocal axes of the conventional cell. Valleys with a barrier of under 15 meV between them count as one.", "If the real crystal has a gap, even HSE06 may leave it too narrow or closed, since the structure was relaxed without one, which can move the bonds that set it.", "The undoped values hang on the overlap, and the coefficient above all on the assumption that electrons and holes have the same relaxation time. At 300 and 600 K the two sets disagree even in its sign, so the bands alone don't settle it.", "The highest power factor is sought among the dopings of 10¹⁷ to 10²¹ per cm³ that give the coefficient the carriers' own sign, and leave the Fermi level within 0.5 eV of the overlap. At 300, 600 and 900 K it is still rising at one of those limits. At 300, 600 and 900 K its coefficient is under 100 μV/K in size, so the carriers' own conduction of heat would leave a poor thermoelectric."]}, "run_times": {"this_property": ["r²SCAN+SOC single point with band energies, 5 runs (8 atoms, 8×8×8 k-mesh): from 26 s (bands at 64 k-points) to 47 s (bands at 262 k-points) on 16 vCPUs (AMD EPYC), summing to 3.0 min.", "BoltzTraP2, band interpolation and Boltzmann transport (8 atoms, 13 bands, 857 irreducible k-points): 57 s on 4 vCPUs (AMD EPYC).", "BoltzTraP2, band interpolation and search for valleys (8 atoms, 13 bands, 857 irreducible k-points): 46 s on 4 vCPUs (AMD EPYC).", "Together these used 55 vCPU-minutes."]}}